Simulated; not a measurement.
{"formula": "Ga7AlAs8", "space_group": "F-43m", "property": "a dopant's or impurity's charge states, levels and formation energy", "of": {"defect": "Ni on Ga's site", "site": ["Ga", "4a", 0, 0, 0]}, "series": ["Guests on Ga's site in Ga7AlAs8 (F-43m)", "Ni on Ga's site in different crystals"], "results": {"r²SCAN": {"method": {"name": "r²SCAN supercell at one k-point, searched from several starting structures in PBEsol, corrected for its size, and set against HSE06's band edges, with the energies of the states that are stable or nearly so from a larger supercell of 128 atoms at four k-points", "program": "VASP 6.6.1 for the supercells and the alignment of the band edges, and our DFT code for the host's permittivities, gap in HSE06 and competing phases, with our own scripts for the search, the relaxations and the size correction", "known_error": "As it's run here, against 45 measured levels of 3d metals on a site (19 in Si or Ge), this method was 0.21 eV off on average, or 17% of the gap (101% at worst), and mostly too high, where guessing mid-gap is 24% off. Any that it didn't find in the gap (8) count as at its edge. That missed our pass mark, since it often mistook the change from one guest to another. As it's run here, 30 levels of 3d metals were 0.19 eV from measured ones on average, or 22% of their mean depth, and mostly too high. Any that it didn't find in the gap (1) count as at its edge. The tests of the method as it's run here weren't blind: the calculation, and our rules for which values count, were refined after results on those cases had been seen, though nothing was fitted to them. With earlier builds and no larger supercell, a blind test passed our mark on 28 levels of Ti to Cu, nearly all in tetrahedral semiconductors, whose depths were 0.18 eV from measured ones on average (21% of the mean depth), though both in gaps of over 3.5 eV were 0.8 eV too high. Formation energies were checked only for 8 interstitial 3d metals in Si, and were 0.43 eV (16%) from measured ones on average, and mostly too low.", "formation_energies": "They are VASP's, all lowered by 0.01 eV, which is our DFT code's difference from it on single points at a charge of −1, each with its own elements. That is because VASP's PAW files here are lighter."}, "values": {"host_band_gap_in_HSE06_eV": 1.48, "stable_charges": [0, -1, -2], "transition_levels": [{"charges": "0/-1", "above_valence_band_eV": 0.51, "below_conduction_band_eV": 0.98}, {"charges": "-1/-2", "above_valence_band_eV": 1.29, "below_conduction_band_eV": 0.19}], "formation_energy_with_fermi_level_at_valence_band_top_eV": {"0": 1.43, "-2": 3.23, "-3": 5.12}, "formation_energy_with_fermi_level_in_mid_gap_eV": 1.2, "growth_for_these_energies": {"favours_the_defect": "most", "chemical_potentials_from_elements_at_0_K_eV": {"Ni": -0.36, "Ga": -0.67}, "in_equilibrium_with": ["solid NiAs₂ from the Materials Project", "solid Ni₁₁As₈ from the Materials Project", "solid GaAs from the Materials Project"]}, "unpaired_electrons": {"0": 3, "-1": 2, "-2": 1}, "capture_of_a_carrier": {"charge_before": 0, "captures": "electron", "zero_phonon_line_eV": 0.98, "relaxation_energy_eV": 0.13, "mean_phonon_energy_meV": 21, "huang_rhys_factor": 6.1, "classical_barrier_to_nonradiative_capture_eV": 1.42, "emission_peak_if_radiative_eV": 0.85, "emission_width_at_300_K_eV": 0.2}}, "bader_charges": {"method": "Bader's partition of r²SCAN's density in our DFT code, on VASP's structures and spins, in units of e. They are usually much smaller than formal charges.", "by_the_cell's_charge": {"0": {"guest": 0.37, "atom_that_it_replaces": 0.77, "nearest_neighbours": [{"element": "As", "count": 4, "mean_charge": -0.66, "in_the_perfect_crystal": -0.77}]}, "−1": {"guest": 0.33, "atom_that_it_replaces": 0.77, "nearest_neighbours": [{"element": "As", "count": 4, "mean_charge": -0.69, "in_the_perfect_crystal": -0.77}]}, "−2": {"guest": 0.19, "atom_that_it_replaces": 0.77, "nearest_neighbours": [{"element": "As", "count": 4, "mean_charge": -0.68, "in_the_perfect_crystal": -0.77}]}}}, "second_code": {"method": "Our DFT code repeated the stable states in r²SCAN as single points on VASP's structures and spins, with its own PAW files and its own energies of the elements. It then searched each for a lower electronic state, with the spin free and the atoms held. The structures, the band edges, any change in a larger supercell and any hydrogen-like estimate are taken from the first calculation, so those aren't checked.", "levels_above_valence_band": {"(0/−1)": {"VASP_eV": 0.51, "dft_eV": 0.5, "difference_as_percent_of_the_gap": -0.5}, "(−1/−2)": {"VASP_eV": 1.29, "dft_eV": 1.3, "difference_as_percent_of_the_gap": 0.5}}, "formation_energy_from_the_elements_in_mid_gap": {"VASP_eV": 1.52, "dft_eV": 1.51, "difference_as_percent": -0.9}, "search_by_charge": {"0": "It found no state more than 0.05 eV lower.", "−1": "It found no state more than 0.05 eV lower.", "−2": "It found no state more than 0.05 eV lower."}}}, "HSE06": {"method": {"name": "HSE06 supercell at one k-point, with the atoms relaxed from where r²SCAN left them after a search in PBEsol, and corrected for its size, with r²SCAN's changes of energy in a larger supercell of 128 atoms at four k-points", "program": "Our DFT code, after the semilocal runs in VASP 6.6.1, with our own scripts for the search, the relaxations and the size correction", "known_error": "As it's run here, against 45 measured levels of 3d metals on a site (19 in Si or Ge), this method was 0.18 eV off on average, or 16% of the gap (101% at worst), where guessing mid-gap is 24% off. Any that it didn't find in the gap (7) count as at its edge. That missed our pass mark, since it often mistook the change from one guest to another. As it's run here, 30 levels of 3d metals were 0.18 eV from measured ones on average, or 21% of their mean depth. Any that it didn't find in the gap (5) count as at its edge. The tests of the method as it's run here weren't blind: the calculation, and our rules for which values count, were refined after results on those cases had been seen, though nothing was fitted to them."}, "values": {"host_band_gap_eV": 1.48, "stable_charges": [0, -1, -2], "transition_levels": [{"charges": "0/-1", "above_valence_band_eV": 0.27, "below_conduction_band_eV": 1.21}, {"charges": "-1/-2", "above_valence_band_eV": 1.29, "below_conduction_band_eV": 0.19}], "capture_of_a_carrier": {"charge_before": 0, "captures": "electron", "zero_phonon_line_eV": 1.21, "relaxation_energy_eV": 0.15, "mean_phonon_energy_meV": 20, "huang_rhys_factor": 7.2, "classical_barrier_to_nonradiative_capture_eV": 1.92, "emission_peak_if_radiative_eV": 1.06, "emission_width_at_300_K_eV": 0.21}}}, "DD-RSH-CAM": {"method": {"name": "DD-RSH-CAM supercell at one k-point, with the atoms relaxed from where r²SCAN left them after a search in PBEsol, and also from where the other hybrid did, and corrected for its size, with r²SCAN's changes of energy in a larger supercell of 128 atoms at four k-points", "program": "Our DFT code, after the semilocal runs in VASP 6.6.1, with our own scripts for the search, the relaxations and the size correction", "known_error": "As it's run here, against 42 measured levels of 3d metals on a site (19 in Si or Ge), this method was 0.23 eV off on average, or 19% of the gap (89% at worst), where guessing mid-gap is 24% off. Any that it didn't find in the gap (7) count as at its edge. That missed our pass mark, since it often mistook the change from one guest to another. It gave no value for 3 more. As it's run here, 27 levels of 3d metals were 0.44 eV from measured ones on average, or 51% of their mean depth. We count that as a miss. Any that it didn't find in the gap (7) count as at its edge. It gave no value for 3 more, which may be the harder ones. The tests of the method as it's run here weren't blind: the calculation, and our rules for which values count, were refined after results on those cases had been seen, though nothing was fitted to them."}, "values": {"host_band_gap_eV": 1.71, "stable_charges": [0, -1], "further_charges_may_be_stable": true, "transition_levels": [{"charges": "0/-1", "above_valence_band_eV": null, "below_conduction_band_eV": null}]}}}, "formation_energy_from_the_elements_in_mid_gap": {"about": "The guest comes from its element at 0 K, and any atom that it replaces returns to its own, so no compound limits their chemical potentials. The Fermi level is in the middle of HSE06's gap, and each method has its own lowest charge there. The elements have r²SCAN's structures and magnetic orders in each method, but for weak moments and moves worth under 0.05 eV, and any change that r²SCAN found in a larger supercell is added in each. Unless it's noted otherwise, the r²SCAN and rev-vdW-DF2 values are VASP's, shifted by our DFT code's difference from it on single points in r²SCAN. The HSE06 value comes from the same code and supercells as its levels, with no dispersion forces. The rev-vdW-DF2 value comes from single points in VASP on r²SCAN's structures and spins, at each charge within 0.5 eV of the lowest in r²SCAN. HSE06's and rev-vdW-DF2's formation energies haven't been checked against measurements. HSE06's value rests on elemental Ni, and a hybrid is poorly suited to a magnetic metal.", "r²SCAN": {"program": "VASP, shifted towards our DFT code", "charge": -1, "energy_eV": 1.51}, "HSE06": {"program": "our DFT code", "charge": -1, "energy_eV": 1.16, "by_charge_with_fermi_level_at_valence_band_top_eV": {"0": 1.63, "−1": 1.9, "−2": 3.19}}, "rev-vdW-DF2": {"program": "VASP, shifted towards our DFT code", "charge": -1, "energy_eV": 1.4}, "agreement": {"on_the_sign": "they agree", "spread_eV": 0.35, "spread_as_percent_of_the_mean_size": 26}}, "explaining_quantities": {"about": "These are for the first supercell, and the charges that came out stable, except those whose energy is only an estimate. Each functional relaxes from the last one's structure, and stops once it's predicted to gain under 8 meV more (16 in r²SCAN, after its first step), so distances may be a few hundredths of an Å off its own minimum, or still the last one's. One k-point can split bonds that should be equal, by as much as 6% for a soft centre in a narrow gap, and so a splitting of that size doesn't show a real distortion. A guest's move off its site may be false too. Orbitals are Kohn–Sham ones at the supercell's one k-point, which misses the band edges, and count from that functional's own valence-band top with no correction for the cell's charge, so they aren't transition levels. The nearest atoms needn't all be bonded.", "host_band_edges_on_r²SCAN's_structure_with_the_mean_potentials_aligned": {"r²SCAN": {"valence_band_top_eV": 0.0, "conduction_band_bottom_eV": 1.06}, "HSE06": {"valence_band_top_eV": -0.17, "conduction_band_bottom_eV": 1.31}}, "host_static_permittivity_in_r²SCAN_principal_values": [13.1, 13.1, 13.1], "r²SCAN": {"moments_and_shares": "within VASP's atomic spheres", "nearest_atoms_of_the_replaced_atom_Å": {"As": [2.45, 2.46, 2.46, 2.46]}, "by_charge": {"0": {"nearest_atoms_Å": {"As": [2.35, 2.35, 2.35, 2.35]}, "guest_off_its_site_Å": 0.06, "largest_move_of_a_host_atom_Å": 0.16, "the_cell's_moment_μB": 3, "moment_on_the_guest_μB": 1.26, "highest_filled_orbital": {"eV": -0.01, "percent_on_the_guest": 12}, "lowest_empty_orbital": {"eV": 0.33, "percent_on_the_guest": 67}}, "-1": {"nearest_atoms_Å": {"As": [2.33, 2.34, 2.34, 2.34]}, "guest_off_its_site_Å": 0.06, "largest_move_of_a_host_atom_Å": 0.14, "the_cell's_moment_μB": 2, "moment_on_the_guest_μB": 1.1, "highest_filled_orbital": {"eV": 0.09, "percent_on_the_guest": 15}, "lowest_empty_orbital": {"eV": 0.95, "percent_on_the_guest": 64}}, "-2": {"nearest_atoms_Å": {"As": [2.3, 2.31, 2.31, 2.32]}, "guest_off_its_site_Å": 0.07, "largest_move_of_a_host_atom_Å": 0.2, "the_cell's_moment_μB": 1, "moment_on_the_guest_μB": 0.7, "highest_filled_orbital": {"eV": 0.81, "percent_on_the_guest": 62}, "lowest_empty_orbital": {"eV": 1.36, "percent_on_the_guest": 69}}}}, "HSE06": {"moments_and_shares": "Hirshfeld's and Voronoi's, in our DFT code", "nearest_atoms_of_the_replaced_atom_Å": {"As": [2.45, 2.46, 2.46, 2.46]}, "by_charge": {"0": {"nearest_atoms_Å": {"As": [2.37, 2.38, 2.38, 2.38]}, "guest_off_its_site_Å": 0.07, "largest_move_of_a_host_atom_Å": 0.16, "the_cell's_moment_μB": 3, "moment_on_the_guest_μB": 1.48, "highest_filled_orbital": {"eV": -0.11, "percent_on_the_guest": 4}, "lowest_empty_orbital": {"eV": 0.62, "percent_on_the_guest": 26}}, "-1": {"nearest_atoms_Å": {"As": [2.4, 2.4, 2.4, 2.4]}, "guest_off_its_site_Å": 0.08, "largest_move_of_a_host_atom_Å": 0.09, "the_cell's_moment_μB": 2, "moment_on_the_guest_μB": 1.47, "highest_filled_orbital": {"eV": -0.06, "percent_on_the_guest": 4}, "lowest_empty_orbital": {"eV": 1.79, "percent_on_the_guest": 60}}, "-2": {"nearest_atoms_Å": {"As": [2.33, 2.34, 2.34, 2.37]}, "guest_off_its_site_Å": 0.08, "largest_move_of_a_host_atom_Å": 0.16, "the_cell's_moment_μB": 1, "moment_on_the_guest_μB": 0.9, "highest_filled_orbital": {"eV": 0.49, "percent_on_the_guest": 34}, "lowest_empty_orbital": {"eV": 2.08, "percent_on_the_guest": 1}}}}, "DD-RSH-CAM": {"moments_and_shares": "Hirshfeld's and Voronoi's, in our DFT code", "nearest_atoms_of_the_replaced_atom_Å": {"As": [2.46, 2.46, 2.46, 2.46]}, "by_charge": {"-1": {"is_settled": false, "nearest_atoms_Å": {"As": [2.45, 2.45, 2.45, 2.45]}, "guest_off_its_site_Å": 0.08, "largest_move_of_a_host_atom_Å": 0.07, "the_cell's_moment_μB": 2, "moment_on_the_guest_μB": 1.84, "highest_filled_orbital": {"eV": -0.09, "percent_on_the_guest": 2}, "lowest_empty_orbital": {"eV": 2.17, "percent_on_the_guest": 0}}}}}, "structure": {"host": {"relaxed_in": "r²SCAN", "relaxed_by": "our DFT code", "cell": {"a": 11.34}, "sites": [["Ga", "4a", 0, 0, 0], ["Ga", "24g", 0.0002, 0.25, 0.25], ["Al", "4b", 0.5, 0.5, 0.5], ["As", "16e", 0.3751, 0.3751, 0.3751], ["As", "16e", 0.875, 0.875, 0.875]], "starting_structure": "an ordered model of a disordered alloy, made by putting other elements into a structure from the Materials Project or the Crystallography Open Database and relaxing it with the learned potential PET-OMat"}, "defect_in_r²SCAN": {"supercell_vectors_Å": [[0.0, 11.34, 0.0], [-11.34, 0.0, 0.0], [0.0, 0.0, 11.34]], "the_16_nearest_atoms_from_the_guest_by_charge_Å": {"0": [["As", 1.36, 1.36, -1.35], ["As", -1.33, -1.33, -1.41], ["As", -1.33, 1.41, 1.33], ["As", 1.41, -1.33, 1.33], ["Ga", 0.04, -2.78, 2.78], ["Ga", -2.78, 0.04, 2.78], ["Ga", -2.78, -2.78, -0.04], ["Ga", 0.04, -2.79, -2.86], ["Ga", -2.79, 0.04, -2.86], ["Ga", -2.79, 2.86, -0.04], ["Ga", 2.86, -2.79, -0.04], ["Ga", 0.04, 2.86, 2.8], ["Ga", 2.86, 0.05, 2.8], ["Ga", 2.84, 0.04, -2.83], ["Ga", 0.04, 2.84, -2.83], ["Ga", 2.84, 2.84, -0.03]], "-1": [["As", 1.34, 1.34, -1.35], ["As", -1.39, 1.27, 1.39], ["As", 1.27, -1.39, 1.39], ["As", -1.39, -1.39, -1.27], ["Ga", 2.79, 2.79, 0.0], ["Ga", 2.79, 0.0, -2.79], ["Ga", 0.0, 2.79, -2.79], ["Ga", 2.75, -0.04, 2.83], ["Ga", -0.04, 2.75, 2.83], ["Ga", 2.75, -2.83, 0.04], ["Ga", -2.83, 2.75, 0.04], ["Ga", -0.04, -2.83, -2.75], ["Ga", -2.83, -0.04, -2.75], ["Ga", -2.86, -0.02, 2.86], ["Ga", -0.02, -2.86, 2.86], ["Ga", -2.86, -2.86, 0.01]], "-2": [["As", 1.3, 1.29, -1.39], ["As", -1.41, 1.32, 1.26], ["As", 1.32, -1.42, 1.25], ["As", -1.33, -1.34, -1.36], ["Ga", -0.07, 2.76, 2.73], ["Ga", 2.76, -0.08, 2.73], ["Ga", 2.77, 2.76, -0.1], ["Ga", -2.83, 0.02, 2.74], ["Ga", 0.03, -2.84, 2.74], ["Ga", 0.02, 2.76, -2.85], ["Ga", 2.77, 0.01, -2.85], ["Ga", -2.81, -0.05, -2.83], ["Ga", -2.81, -2.82, -0.1], ["Ga", -2.85, 2.8, -0.02], ["Ga", -0.04, -2.82, -2.83], ["Ga", 2.8, -2.86, -0.02]]}}}, "notes": {"on all the methods": ["Charges from +1 to −3 were calculated, in a supercell of 64 atoms whose images lie 11.3 Å apart. There, at one mean-value k-point, away from Γ, VASP relaxed 69 defect structures with PBEsol, and then, with r²SCAN, the best at each charge that the defect held. A relaxation stops, often at its first step in the second functional, once it is predicted to gain under 4 meV more in the first or 8 meV in the second (16 after its first step), and that gain is counted. One that runs out of steps may have up to 50 meV left. The size correction (after Kumagai and Oba) uses a static permittivity of 13.1. Of the structures in PBEsol, 16 began from random distortions on the reported site, at charges of 0, −1, −2 and −3. Where PBEsol left other forms near the best there, the lowest few were relaxed in r²SCAN too. That stage found no clearly lower state that is counted. Each of two sites of Ga had its own search through the charges. The numbers here are for the site Ga1, on which the defect costs least in r²SCAN, to within 0.05 eV, at a charge of 0.", "The levels on the other site are only for information, and are from r²SCAN's energies in the first supercell, counted from HSE06's valence-band top. On Ga2 it costs 0.02 eV more in mid-gap, and has (0/−1) at 0.39 eV; (−1/−2) at 1.39 eV.", "Only the nearest neighbours are listed, so longer bonds may be left out.", "An element's sites are numbered in the order in which the structure lists them.", "Every value leaves out spin–orbit coupling, which in r²SCAN narrows the host's gap by 0.10 eV (10%).", "The host was relaxed with its symmetry kept. On a coarser k-mesh that both codes took, VASP's gap with the supercell's PAW files differs from our DFT code's in HSE06 by −0.015 eV (−1.0%), and in DD-RSH-CAM by −0.066 eV (−3.8%). The conduction-band bottom is set by our DFT code's gap, so depths below it from VASP's cells would change by as much against VASP's own.", "DD-RSH-CAM's share of exact exchange comes from the electronic permittivity in r²SCAN, and wasn't made self-consistent. Fitted to the screening in the random-phase approximation on r²SCAN's bands, its inverse range is 1.20 Å⁻¹.", "The search can still miss a lower structure. In 91 settled defects of a random sample, twelve further random starting structures at each charge that they held lowered the least energy at some Fermi level by over 0.1 eV in 11, in r²SCAN's first supercell. The median of those falls was 0.4 eV (17% of the gap), and the largest 1.9 eV. Counting unstable charges too, 27 of 424 states fell by over 0.1 eV. This record's values include no such further random structures.", "To scale any error here, 0.1 eV is 6.7% of this crystal's gap in HSE06. The tests and other runs of ours that the methods' notes cite mostly used earlier builds of the programs."], "on r²SCAN": ["Aligned by the mean electrostatic potential, HSE06's valence-band top lies 0.17 eV below r²SCAN's, and its conduction-band bottom 0.25 eV above r²SCAN's, whose gap is 1.06 eV with the supercell's settings. Unless it is said below, a deep level stays put while those edges move, so its depth changes by that edge's shift.", "With r²SCAN, VASP also relaxed the states that are stable or nearly so in a larger supercell, of 128 atoms whose images lie 16.0 Å apart, and corrected them likewise. That changed their energies by +0.03 eV at 0, +0.14 eV at −1 and +0.07 eV at −2. In that cell they and the perfect crystal were last relaxed with four k-points in place of one, which by itself changed their energies by up to 0.08 eV. The results include those changes, while the structures and the relaxation that follows a capture are the first cell's. Any other charge takes the change of the nearest one that was repeated. Counting from the valence-band top, the first cell alone gave (0/−1) at 0.39 eV; (−1/−2) at 1.37 eV. A still larger cell might move (0/−1) and the formation energy by up to as much again, either way.", "At a charge of −1, with two unpaired electrons and 68% of the atoms' spin on one Ni, it has 4 As at 2.34 Å, where Ga had 4 As at 2.46 Å. At a charge of −2, with one unpaired electron and 77% of the atoms' spin on one Ni, it has 4 As at 2.30 to 2.32 Å, where Ga had 4 As at 2.46 Å. At a charge of 0, with three unpaired electrons and 56% of the atoms' spin on one Ni, it has 4 As at 2.35 Å, where Ga had 4 As at 2.46 Å.", "These energies put the crystal 2 meV per atom above its competing phases of other formulas, which is within the functional's error, so it is taken as level with them, which narrows the chemical potentials' range or fixes them.", "At a charge of 0 the defect can capture an electron from the conduction-band bottom, which frees 0.98 eV. The atoms then move, by 2.2 amu^½ Å in mass-weighted distance, and give 0.13 eV to phonons, so the emission peaks at 0.85 eV. By the forces that set off that motion, the phonons' mean energy is 21 meV, and so the Huang–Rhys factor is 6.1. That makes the band 0.12 eV wide at half its height in the cold, and 0.20 eV at 300 K. The two states' parabolas cross 1.4 eV up, which is the classical barrier to capture without light. Any error in HSE06's gap passes into these energies. Stiff modes rule the phonons' mean energy, so the Huang–Rhys factor is a lower bound. This isn't the light of a transition within Ni's own d or f shells, which wasn't calculated. In our tests of an earlier version of this method in GaN, emission peaks were 0.15 to 0.9 eV too low, or 4 to 26% of its gap. This capture's relaxation rests on one k-point in the first supercell, and has no usable check on more. ", "Where Ni has a partly filled d or f shell, its levels are less sure, since r²SCAN misplaces such a shell. That near the conduction-band bottom, and at so high a charge, (−1/−2) may not lie in the gap at all, given the error of the correction for the cell's size.", "These numbers aren't settled, and are only for information.", "At a charge of −3, where it isn't stable, the last carriers may be the band's own, which only so small a cell holds near the defect. The level (−1/−2) lies inside r²SCAN's own conduction band, and would leave the gap if it moved with that edge to HSE06's.", "The chemical potentials rest on energies at 0 K in r²SCAN, by our DFT code, of the elements, the host and any competing phases, each relaxed within its symmetry and searched for lower magnetic states in small cells. Those phases were picked from lists of known and predicted crystals by earlier calculations and learned potentials' estimates, so one may have been missed. Unmeasured cells that seem to be only the host with a little of the guest weren't counted."], "on HSE06": ["Our DFT code then relaxed the perfect cell and seven of the defect's structures in HSE06, on the same lattice. The perfect cell's atoms hardly moved. The valence-band top and the gap of 1.48 eV are HSE06's by our DFT code for the crystal's own cell, whose atoms were relaxed likewise, but on a k-mesh and with its symmetry kept. That hardly changed the gap.", "At each structure's end our DFT code searched for a lower electronic state, with the net spin free. The atoms were held in that search, so it can miss a state that is lower only once they have moved. At a charge of +1 it found a state 0.18 eV lower, with a net moment of 0.0 μB, which isn't counted, since a carrier is in a band or a wide orbital there, which gains too much by exchange with itself in so small a cell.", "With r²SCAN, VASP also relaxed the states that are stable or nearly so in a larger supercell, of 128 atoms whose images lie 16.0 Å apart, and corrected them likewise. That changed their energies by +0.03 eV at 0, +0.14 eV at −1 and +0.07 eV at −2. In that cell they and the perfect crystal were last relaxed with four k-points in place of one, which by itself changed their energies by up to 0.08 eV. HSE06 wasn't run in that cell, and its energies at those charges are given the same changes. A still larger cell might move a level by up to as much again, either way. Any other charge takes the change of the nearest one that was repeated.", "As the Fermi level rises through the gap, the defect's charge goes from 0 to −1, then −2. (0/−1) lies 0.27 eV above the valence-band top and 1.21 eV below the conduction-band bottom. (−1/−2) lies 1.29 eV above the valence-band top and 0.19 eV below the conduction-band bottom. No positive state was found to be stable in the gap (though the crossing (+1/0) lies only 0.33 eV inside the valence band).", "Counting from the valence-band top, the study from r²SCAN's energies, in the same gap, has (0/−1) at 0.51 eV; (−1/−2) at 1.29 eV.", "At a charge of −1, with two unpaired electrons and 73% of the atoms' spin on one Ni, it has 4 As at 2.40 Å, where Ga had 4 As at 2.46 Å. At a charge of 0, with three unpaired electrons and 49% of the atoms' spin on one Ni, it has 4 As at 2.37 Å, where Ga had 4 As at 2.46 Å. At a charge of −2, with one unpaired electron and 86% of the atoms' spin on one Ni, it has 4 As at 2.33 to 2.37 Å, where Ga had 4 As at 2.46 Å.", "The defect's own relaxation in HSE06 gained 0.01 eV at +1, 0.03 eV at 0, 0.07 eV at −1, 0.06 eV at −2 and 0.00 eV at −3.", "At a charge of 0 the defect can capture an electron from the conduction-band bottom, which frees 1.21 eV. The atoms then move, by 2.6 amu^½ Å in mass-weighted distance, and give 0.15 eV to phonons, so the emission peaks at 1.06 eV. By the forces that set off that motion, the phonons' mean energy is 20 meV, and so the Huang–Rhys factor is 7.2. That makes the band 0.13 eV wide at half its height in the cold, and 0.21 eV at 300 K. The two states' parabolas cross 1.9 eV up, which is the classical barrier to capture without light. Any error in HSE06's gap passes into these energies. Stiff modes rule the phonons' mean energy, so the Huang–Rhys factor is a lower bound. This isn't the light of a transition within Ni's own d or f shells, which wasn't calculated. This hybrid's light, as it's calculated here, wasn't checked against measurement. This capture's relaxation rests on one k-point in the first supercell, and has no usable check on more. ", "Where Ni has a partly filled d or f shell, its levels are less sure, since its starting structures and spins come from semilocal functionals, and a hybrid too can misplace such a shell. That near the conduction-band bottom, and at so high a charge, (−1/−2) may not lie in the gap at all, given the error of the correction for the cell's size."], "on DD-RSH-CAM": ["Our DFT code then relaxed the perfect cell and eight of the defect's structures in DD-RSH-CAM, on the same lattice. The perfect cell's atoms moved by up to 0.01 Å, which gained 0.00 eV, and the defect's structures were given the same moves beforehand. The valence-band top and the gap of 1.71 eV are DD-RSH-CAM's by our DFT code for the crystal's own cell, whose atoms were relaxed likewise, but on a k-mesh and with its symmetry kept. That hardly changed the gap. DD-RSH-CAM's share of exact exchange falls from 100% at short range to 9% at long range, which is the inverse of the crystal's electronic permittivity, and is half way between at 0.4 Å.", "At each structure's end our DFT code searched for a lower electronic state, with the net spin free. The atoms were held in that search, so it can miss a state that is lower only once they have moved. At a charge of +1 it found a state 1.89 eV lower, with a net moment of 0.0 μB, which isn't counted, since a carrier is in a band or a wide orbital there, which gains too much by exchange with itself in so small a cell. At a charge of −3 it found a state 1.06 eV lower, with a net moment of 2.0 μB, which isn't counted, since a carrier is in a band or a wide orbital there, which gains too much by exchange with itself in so small a cell.", "At a charge of 0 the defect was also relaxed from the structure and spin that it has in HSE06, which gave no clearly lower state that it holds tightly.", "With r²SCAN, VASP also relaxed the states that are stable or nearly so in a larger supercell, of 128 atoms whose images lie 16.0 Å apart, and corrected them likewise. That changed their energies by +0.03 eV at 0, +0.14 eV at −1 and +0.07 eV at −2. In that cell they and the perfect crystal were last relaxed with four k-points in place of one, which by itself changed their energies by up to 0.08 eV. DD-RSH-CAM wasn't run in that cell, and its energies at those charges are given the same changes. A still larger cell might move a level by up to as much again, either way. Any other charge takes the change of the nearest one that was repeated.", "As the Fermi level rises through the gap, the defect's charge goes from 0 to −1. (0/−1) isn't settled: at a charge of 0, a further hole may well be held like the one before it, but this method can't show by how much. It isn't known whether the defect can turn positive.", "Counting from the valence-band top, the study from r²SCAN's energies, in HSE06's gap of 1.5 eV, has (0/−1) at 0.51 eV; (−1/−2) at 1.29 eV. That puts (0/−1) 0.98 eV and (−1/−2) 0.19 eV below HSE06's conduction-band bottom.", "At a charge of −1, with two unpaired electrons and 92% of the atoms' spin on one Ni, it has 4 As at 2.45 Å, where Ga had 4 As at 2.46 Å.", "In DD-RSH-CAM some of the charge is in a band at a charge of 0, so that state is left out.", "The defect's own relaxation in DD-RSH-CAM gained 0.19 eV at +1, 0.28 eV at −1, 0.14 eV at −2 and 0.01 eV at −3.", "Where Ni has a partly filled d or f shell, its levels are less sure, since its starting structures and spins come from semilocal functionals, and a hybrid too can misplace such a shell.", "These further numbers aren't settled. A state at a charge of 0 isn't counted, since some of the charge is in a band. If it is counted, then by DD-RSH-CAM's own states, at +1, 0, −1, −2 and −3, (0/−1) lies 0.29 eV above the valence-band top. The energy of so spread a hole depends on the cell. At its one k-point, the perfect crystal's highest filled level lies 0.22 eV below the valence-band top, and the hole gains up to 0.15 eV by exchange with itself."]}, "run_times": ["HSE06 single point, with a search for lower states, in our DFT code, 2 runs (64 atoms): 328 to 909 s each on 8 vCPUs (AMD EPYC, Intel Xeon).", "HSE06 relaxation, with a search for lower states, in our DFT code, 9 runs (64 atoms): 191 to 4,016 s each on 8 vCPUs (AMD EPYC, Intel Xeon).", "HSE06 band edges of the host in our DFT code, 2 runs (16 atoms): 33 s each on 16 vCPUs (AMD EPYC).", "HSE06 relaxation of the host's own cell in our DFT code (16 atoms): 37 s on 16 vCPUs (Intel Xeon).", "DD-RSH-CAM single point, with a search for lower states, in our DFT code (64 atoms): 414 s on 8 vCPUs (AMD EPYC).", "DD-RSH-CAM relaxation, with a search for lower states, in our DFT code, 9 runs (64 atoms): 244 to 14,774 s each on 8 vCPUs (AMD EPYC, Intel Xeon).", "DD-RSH-CAM band edges of the host in our DFT code, 2 runs (16 atoms): 34 to 36 s each on 16 vCPUs (AMD EPYC).", "DD-RSH-CAM relaxation of the host's own cell in our DFT code (16 atoms): 61 s on 8 vCPUs (AMD EPYC).", "HSE06 single point of a reference in our DFT code, 2 runs (1 to 4 atoms): 24 to 94 s each on 8 vCPUs (AMD EPYC).", "r²SCAN single point, with a search for lower states, in our DFT code, 4 runs (64 atoms): 136 to 478 s each on 8 vCPUs (Intel Xeon).", "r²SCAN single point of a reference in our DFT code, 2 runs (1 to 4 atoms): 4 to 5 s each on 8 vCPUs (AMD EPYC)."]}